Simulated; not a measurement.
{"formula": "NaVSi2O6", "space_group": "C2/c", "property": "the elastic constants, and the bulk, shear and Young's moduli", "method": {"name": "small strains, starting from the crystal as relaxed in revPBE+D3", "program": "our DFT code", "run_in": "revPBE+D3", "as_run": ["Our DFT code strained the relaxed crystal, in revPBE+D3."], "in_general": "The cell is strained slightly along each independent direction, its atoms are relaxed, and the elastic constants are read from the stresses, in the ground state's own method and magnetic order. The moduli are Hill's means for a dense polycrystal at 0 K. They say how a perfect crystal gives at first, and nothing of when it yields or breaks. Our DFT code, VASP or ABINIT gives the forces and stresses, and our own scripts fit the constants to them. Outside our DFT code they also relax the atoms, and they correct VASP's stress for its cutoff."}, "notes": ["Our DFT code strained the relaxed crystal, in revPBE+D3."], "values": {"bulk_modulus_in_GPa": 113, "shear_modulus_in_GPa": 69, "Young's_modulus_in_GPa": 172}, "structure": {"cell": {"a": 9.684, "b": 8.679, "c": 5.27, "beta": 105.68}, "sites": [["Na", "4e", 0, 0.1935, 0.25], ["V", "4e", 0, 0.5921, 0.25], ["Si", "8f", 0.2088, 0.0929, 0.7634], ["O", "8f", 0.1159, 0.4156, 0.147], ["O", "8f", 0.1375, 0.26, 0.6859], ["O", "8f", 0.1466, 0.0164, 0.9978]], "relaxed_in": "revPBE+D3", "starting_structure": "a measured one from the Crystallography Open Database"}, "notes_on_the_results": {"notes": ["Elastic constants in GPa (atoms relaxed under strains of about 1%, x along a and y in the plane of a and b): C₁₁ = 227, C₁₂ = 87.3, C₁₃ = 51.8, C₂₂ = 190, C₂₃ = 50.3, C₃₃ = 255, C₄₄ = 59.4, C₅₅ = 47.1, C₆₆ = 94.3, C₁₅ = 12.8, C₂₅ = 16.3, C₃₅ = 20.0, C₄₆ = −6.3.", "A polycrystal, by Hill's mean: bulk modulus 113 GPa, shear modulus 68.7 GPa, Young's modulus 172 GPa, Poisson's ratio 0.25."]}, "run_times": {"this_calculation": ["Our DFT code, revPBE+D3 relaxation in a fixed cell for the elastic constants, 9 runs (20 atoms, 972 k-points, spin-polarised): from 2.2 min (2 steps) to 27 min (8 steps) on 16 vCPUs, summing to 1.9 h.", "Our DFT code, revPBE+D3 single point for the elastic constants (20 atoms, 972 k-points, spin-polarised): 82 s on 16 vCPUs (AMD EPYC).", "Together these used 30 vCPU-hours."]}}